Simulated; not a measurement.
{"formula": "Ta6CrRh", "space_group": "I4/mmm", "property": "orbital make-up of the electronic states", "method": {"name": "r²SCAN, with Löwdin's projections of the states", "program": "our DFT code", "known_error": "In our tests on 61 crystals, our DFT code and VASP agreed within 0.05 eV on a centre and 1 point on a share nine times in ten, but another choice of orbitals often changes a share by 10 to 60% of itself, and typically moves a centre by 0.1 eV, or by 0.3 for an early metal's d and 0.7 for a metal's p."}, "notes": ["Our DFT code projects the states on free atoms' orbitals, made orthogonal by Löwdin's method, and our own script averages over energy, so counts and shares are approximate.", "A shell's centre is the mean energy of the middle 80% of its filled states, over all its element's atoms, and its marks are the means around their 10% and 90% points. Its count includes its share of the bonds, so a formally empty shell has one too.", "Energies are from the Fermi level, and states are counted down to −12 eV, or −17 for Ta 5d and Cr 3d. A shell may have gaps between its marks, so its centre is a mean and needn't be a level. Weight in a distant band can pull a mark far out, and the centre too.", "Densities of states are of both spins, and are converged to about 5%, except beside narrow peaks and in dips. Those at the Fermi level are averaged over about 0.1 eV, so beside a steep edge they take in its tail.", "The rest of the states lies in shells that aren't named, such as most elements' outer s, or in no orbital, as between the atoms. Most metals' empty p shells aren't projected on, so their neighbours' counts and shares take in part of that weight.", "These states are calculated without spin–orbit coupling, which would split Ta 5d.", "The remaining notes are on the crystal's structure and ground state.", "r²SCAN puts the magnetic metals Cr, Fe and Co too low in energy beside many of their compounds, so one that has been made can seem unstable, most of all where that element is among its competing phases."], "values": {"filled_shells": {"Ta 5d": {"electrons_per_atom": 4.0, "centre_eV": -2.19, "lower_mark_eV": -4.5, "upper_mark_eV": -0.6}, "Cr 3d": {"electrons_per_atom": 5.3, "centre_eV": -1.35, "lower_mark_eV": -3.5, "upper_mark_eV": -0.5}, "Rh 4d": {"electrons_per_atom": 8.1, "centre_eV": -3.81, "lower_mark_eV": -4.9, "upper_mark_eV": -1.9}}, "states_at_the_fermi_level_per_eV_per_atom": 0.59, "mean_states_per_eV_per_atom_in_ranges_from_the_fermi_level": {"−1.5 to 0 eV": 1.2, "−0.3 to 0 eV": 0.64, "0 to 0.3 eV": 0.59, "0 to 1.5 eV": 0.7}, "shares_at_the_fermi_level_percent": {"Ta 5d": 61, "Cr 3d": 14, "Rh 4d": 9, "the rest": 16}, "states_at_the_fermi_level_per_eV_per_atom_of_its_element": {"Ta 5d": 0.48, "Cr 3d": 0.66, "Rh 4d": 0.43}}, "structure": {"cell": {"a": 4.51, "c": 13.091}, "sites": [["Ta", "4e", 0, 0, 0.2476], ["Ta", "8g", 0, 0.5, 0.1193], ["Cr", "2a", 0, 0, 0], ["Rh", "2b", 0, 0, 0.5]], "relaxed_in": "r²SCAN", "starting_structure": "a calculated one from the Alexandria database"}, "ground_state": {"method": "r²SCAN", "program": "our DFT code", "energy_above_hull_meV_per_atom": 59, "magnetic_order": "none"}, "notes_on_the_results": {"notes": ["Within 1.5 eV of the Fermi level the density of states, per eV and atom and averaged over about 0.1 eV, is highest (1.60) at −1.00 eV. It stays above half of that from −1.83 to −0.33 eV, which reaches beyond those 1.5 eV. Within 1.5 eV of the Fermi level it is lowest (0.37) at +1.30 eV."]}, "run_times": {"this_property": ["Our DFT code, r²SCAN single point with density of states (8 atoms, 8×8×8 k-mesh, 16×16×16 k-mesh for the density of states): 18 s on 16 vCPUs (AMD EPYC)."]}}